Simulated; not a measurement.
{"formula": "Li2CrVO4", "space_group": "C2/m", "property": "magnetic ordering temperature, exchange couplings and magnons", "method": {"name": "r²SCAN linear response, with a classical Monte Carlo", "program": "The DFT code and UppASD 6.0.2"}, "notes": ["These values belong to the calculated collinear order, which may well not be the real one, and another order would have others.", "The spins are turned slightly, with all the electrons free to relax, and the energy is mapped on E = −Σ J e·e over pairs of unit vectors, so a positive J favours parallel spins.", "The response leaves out the U with which the crystal was relaxed.", "The Curie–Weiss temperature is much rougher than an ordering temperature, and can have the wrong sign where couplings compete.", "A coupling's neighbours are the number of such pairs that an atom of its first site has, on average.", "The remaining notes are on the crystal's structure and ground state.", "In our tests on oxides, the gap in r²SCAN with a U missed measured ones by 0.5 eV on average, and was about as often too wide as too narrow.", "r²SCAN+U can choose the wrong magnetic order, or give one to a crystal that really has none."], "caution": "Some of these results are doubtful; see the notes after them.", "values": {"curie_temperature_K": 152, "mean_field_temperature_K": 355, "curie_weiss_temperature_K": -302, "model_keeps_the_order": true, "magnon_bandwidth_meV": 178, "spin_wave_stiffness_meV_Å2": 160, "exchange_stiffness_pJ_per_m": 0.91, "mean_spins_with_what_they_induce_μB": {"Cr": 2.88, "V": 1.88}, "chief_couplings": [{"pair": "Cr–V", "distance_Å": 2.91, "neighbours": 4, "spins": "opposed", "J_meV": -19.3}, {"pair": "Cr–Cr", "distance_Å": 2.91, "neighbours": 2, "spins": "parallel", "J_meV": -13.1}, {"pair": "V–V", "distance_Å": 2.91, "neighbours": 2, "spins": "parallel", "J_meV": 22.8}, {"pair": "V–V", "distance_Å": 5.09, "neighbours": 4, "spins": "parallel", "J_meV": -0.17}, {"pair": "V–V", "distance_Å": 5.83, "neighbours": 2, "spins": "parallel", "J_meV": -2.2}, {"pair": "V–V", "distance_Å": 5.83, "neighbours": 4, "spins": "parallel", "J_meV": -0.1}]}, "structure": {"cell": {"a": 9.76, "b": 2.914, "c": 5.042, "beta": 99.41}, "sites": [["Li", "4i", 0.2511, 0, 0.7587], ["Cr", "2a", 0, 0, 0], ["V", "2d", 0, 0.5, 0.5], ["O", "4i", 0.1142, 0, 0.3703], ["O", "4i", 0.3852, 0, 0.1223]], "relaxed_in": "r²SCAN+U (U = 1 eV on Cr and 1 eV on V)", "starting_structure": "a calculated one from the Materials Project"}, "ground_state": {"method": "r²SCAN+U", "program": "dft", "energy_above_hull_meV_per_atom": 2, "magnetic_order": "ferrimagnetic", "kind_of_order_is_decided_in_this_method": false}, "notes_on_the_results": {"notes": ["In this calculation it is an insulator.", "All of one atom's couplings add up to: Cr +52.5, V +118 meV. In such a sum each counts as positive where it favours this order. The model fades them out between 7 and 14 Å, and each sum is of the faded ones, though the chief couplings are given whole. In the model, parallel spins lie 78 meV per spin above this order, with the structure held.", "In the model this order is stable against every small turn, so no spiral, canting or other order lies lower.", "In one direction its order has next to no stiffness, since its layers or chains are hardly coupled or since couplings cancel, and a lone layer or chain of such spins never quite orders. So the Monte Carlo's figure is only an estimate: the temperature at which the order spreads across the finite sample that was simulated, or across one of its layers. Whether and where the real crystal orders would depend on its anisotropy and on quantum fluctuations, which are left out. In a ferrimagnet the Curie–Weiss temperature describes only the susceptibility far above the transition, and says little about the transition itself.", "The magnons are from linear spin-wave theory without anisotropy. Their stiffness is the geometric mean of three principal values that run from 13 to 1000 meV Å².", "The response is on a k-mesh of 432 points, with a smearing of 0.05 eV.", "With the same couplings, quantum spins that all had one S would have mean-field and Curie–Weiss temperatures (S + 1)/S times as large as these classical ones. But the model's moments differ in size, and if the real spins do too, no such factor holds.", "For Cr, Mn, Fe and Ni, r²SCAN's couplings are usually too strong (judging by Alaei et al., arXiv:2504.15764). Classical spins order too low, which partly hides that in the temperature.", "The remaining notes are on the crystal's structure and ground state.", "The magnetic order is undecided, since the lowest states are too close to rank with confidence."]}, "run_times": {"this_property": ["r²SCAN single point (8 atoms, 216 k-points, spin-polarised, light settings): 25 s on 4 vCPUs (Intel Xeon).", "r²SCAN single point with exchange couplings (8 atoms, 432 k-points, spin-polarised): 3.1 min on 4 vCPUs (Intel Xeon).", "UppASD, classical Heisenberg Monte Carlo temperature scan with the model's ground state and spin waves (2 spins and 318 couplings per cell, supercells of some thousands of spins): 4.8 min on 2 vCPUs (AMD EPYC).", "Together these used 24 vCPU-minutes."]}}